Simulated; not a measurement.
{"formula": "InNbF6", "space_group": "Fm-3m", "property": "relaxed structure and formation energy", "method": {"name": "r²SCAN", "program": "our DFT code", "known_error": "On oxides and halides in our tests, it missed measured formation enthalpies by 0.07 eV per atom and volumes by 1% on average. Its competing phases and elements may have used any of our builds. Put on one zero, their energies agreed within 0.13 meV per atom in nine of ten, but about one magnetic run in fifty ended in another state."}, "notes": ["The hull is built from a list of measured and predicted phases of these elements, in the same method. Most of those were relaxed by a learned potential and then loosely by DFT, which in a few left the potential's cell as it was.", "In our tests the cohesive energies of 22 transition metals missed by 0.4 eV per atom on average, and a compound carries its elements' errors in proportion.", "The formation energy is relative to tetragonal In, bcc Nb and F₂ molecules.", "The gap of a halide in r²SCAN is typically 25 to 35% too narrow, by our tests."], "caution": "Some of these results are doubtful; see the notes after them.", "values": {"formation_energy_eV_per_atom": -2.996, "energy_above_hull_meV_per_atom": 32, "cohesive_energy_eV_per_atom": 4.76, "band_gap_eV": 3.18, "gap_is_direct": true, "least_direct_gap_eV": 3.18, "density_g_per_cm3": 2.61, "volume_Å3_per_atom": 25.6, "magnetic_order": "none", "dimensions_of_bonding": 3, "is_polar": false, "nearest_neighbours_Å": {"Nb–F": 1.91, "In–F": 2.77}, "neighbours": {"In": "6 F at 2.77 Å [InF₆ octahedron]", "Nb": "6 F at 1.91 Å [NbF₆ octahedron]", "F": "1 Nb at 1.91 Å and 1 In at 2.77 Å (Nb–F–In 180°)"}, "lowest_mixture_of_other_formulas": [{"formula": "NbF5", "space_group": "C2/m", "share_of_atoms": 0.75, "formation_energy_eV_per_atom": -3.339, "structure_is_from": "the Materials Project"}, {"formula": "InF2", "space_group": "C2/c", "share_of_atoms": 0.188, "formation_energy_eV_per_atom": -2.498, "structure_is_from": "Alexandria"}, {"formula": "In", "share_of_atoms": 0.062}], "energy_above_that_mixture_meV_per_atom": -23}, "structure": {"cell": {"a": 9.357}, "sites": [["In", "4a", 0, 0, 0], ["Nb", "4b", 0.5, 0.5, 0.5], ["F", "24e", 0.2963, 0, 0]], "relaxed_in": "r²SCAN", "before_relaxation": {"source": "a calculated one from the Alexandria database", "space_group": "Fm-3m", "cell": {"a": 9.437}, "sites": [["In", "4a", 0, 0, 0], ["Nb", "4b", 0.5, 0.5, 0.5], ["F", "24e", 0.2943, 0, 0]]}}, "repeats": [{"of": "relaxation and ground state", "report": ["VASP relaxed InNbF₆ again in r²SCAN, from our DFT code's structure but with its own starting spins, with VASP's own PAW files and energies of the elements. Our DFT code's values are in brackets.", "It has space group Fm-3m, with a = 9.364 Å (9.357 Å), and no atom shifted by more than 0.001 Å within the cell.", "Formation energy: −3.009 eV per atom (−2.996).", "Volume: 25.66 Å³ per atom (25.60).", "Gap: 3.19 eV (3.18)."], "run_times": {"this_calculation": ["The learned potential PET-OMat, finite-difference Hessian to precondition DFT's relaxation, 2 runs (8 atoms): 8 to 11 s each on 4 vCPUs (AMD EPYC)."]}}], "notes_on_the_results": {"notes": ["A learned potential took the relaxation's first steps, and DFT finished it. Its relaxation looked for no distortion of lower symmetry, except any that an order of spins or orbitals brings. A separate calculation of its harmonic phonons, in the same method, gave an imaginary mode. That may mean that the crystal would distort at 0 K. These values are for the structure as given.", "Through its 6 F, In shares corners with 6 Nb. Through its 6 F, Nb shares corners with 6 In.", "The crystal lies 32 meV per atom above another structure of this formula, one from our own calculations in space group P2/c. That structure has a formation energy of −3.028 eV per atom and 16.9 Å³ per atom, and is listed with 16 atoms in its primitive cell. On its own mesh of k-points, that structure's gap is 3.0 eV in r²SCAN.", "The relaxed crystal is itself among the listed phases, one from Alexandria.", "No moments survive from a start with parallel spins.", "The band gap is direct, at L."]}, "run_times": {"relaxation_and_ground_state": ["The learned potential PET-MAD, first guess at the structure, which DFT may not use (8 atoms): 13 s on 4 vCPUs (Intel Xeon).", "Our DFT code, r²SCAN single point (8 atoms, 4×4×4 k-mesh, spin-polarised): 6 s on 4 vCPUs (AMD EPYC).", "Our DFT code, r²SCAN relaxation, 2 runs (8 atoms): 9 s (4×4×4 k-mesh, 5 steps) and 11 s (6×6×6 k-mesh, 2 steps) on 4 vCPUs (AMD EPYC).", "Our DFT code, r²SCAN single point with band energies, 2 runs (8 atoms, 4×4×4 k-mesh): 6 s (bands at 12 k-points) and 7 s (bands at 32 k-points) on 4 vCPUs (AMD EPYC).", "Together these used 3.5 vCPU-minutes."]}}